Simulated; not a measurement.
{"material": "amorphous SiO₂/largely crystalline HfO₂ with an oxide layer of 75% Be and 25% Sr", "family": "dipole layers between amorphous silica and largely crystalline hafnia", "design": {"dopant": "Be", "codopant": "Sr", "share": 25}, "added_cations_1e14_per_cm2": {"Be": 5.44, "Sr": 1.81}, "method": "Learned potentials made this structure. NEP89 quenched the two films, and PET-MAD relaxed them, and then, with every mass set to 25 u, melted the middle of the stack at 5000 K, held it at 3200 K for 4.5 ps, cooled it to 1400 K in 9 ps and then to 100 K, and relaxed it. r²SCAN at 500 eV (PAW, Γ point, dipole correction) then relaxed it for up to 12 steps, towards 0.12 eV/Å. Atoms tagged 0 stayed where the potentials put them, and those tagged 2 moved as one body. The undoped stacks' and crystalline oxides' values were calculated beforehand in the DFT code, with the same PAW files. A threshold shift is the vacuum step of a blank, which is the same stack with a layer of HfO₂, less this stack's.", "check_against_measurements": "This method missed its check: for six elements, differences between mean shifts were 0.32 V off, where 0.25 was allowed and predicting no change gives 0.44. That supports a large change's direction, and not its size. The other quantities are unchecked. No measured shift was compared for Be. Measured with Sr alone, in other stacks: the most negative of five caps of unknown dose (Kirsch et al., Applied Physics Letters, 2008), whose shifts were 0.25 to 0.6 V in size (Sivasubramani et al., VLSI Symposium 2007).", "limits": "There is no silicon channel, gate metal or fixed charge, and the layer was put at the interface by hand. The potentials have no explicit long-range electrostatics. PET-MAD's energies favour large dipoles more than r²SCAN's do, so it probably exaggerates differences between layers. The slab's free faces can set its gap. The melt's height is fixed by an assumed volume for each oxide, which the added thickness mostly repeats.", "note": "This is one small glass. Its step scatters from glass to glass by 0.6 to 1.2 V, depending on the layer, so only the mean of many is a prediction. A state's shares are as the DFT code divides it among the atoms, and another division would give other shares.", "zero_of_the_shifts": "The blank only adds HfO₂ to HfO₂, which should shift nothing, yet its vacuum step lies 0.26 ± 0.05 V from that of the stack with no layer, for an unknown cause. So the zero of these shifts is unsure by about that much, and those from the blank were mostly more negative than the measured ones.", "threshold_shift_of_all_cells_V": {"mean": -0.321, "standard_error": 0.072, "cells": 128, "mean_from_the_stack_with_no_layer": -0.056}, "r2SCAN": {"vacuum_step_hafnia_less_silica_eV": -0.347, "slab_gap_eV": 4.435, "highest_filled_state_shares": {"O": 0.95, "Si": 0.0, "Hf": 0.05, "Sr": 0.0, "Be": 0.0}, "lowest_empty_state_shares": {"O": 0.68, "Si": 0.23, "Hf": 0.05, "Sr": 0.02, "Be": 0.01}, "threshold_shift_V": -0.621, "largest_force_left_eV_per_angstrom": 0.091, "dopants": {"Be": {"effective_coordination_number": 3.06, "oxygen_bond_angstrom": 1.569, "share_of_its_oxygens_on_Si": 0.4, "share_of_its_oxygens_on_Hf": 0.6}, "Sr": {"effective_coordination_number": 5.27, "oxygen_bond_angstrom": 2.552, "share_of_its_oxygens_on_Si": 0.42, "share_of_its_oxygens_on_Hf": 0.58}}, "Si_O_Si_bridges": 44, "oxygens_on_one_Si": 8, "O_O_bonds": 0}, "structure_from_the_learned_potentials": {"cell_angstrom": [10.5, 10.5, 28.0], "elements": "O O O Si O O Si O O Si Si Si O O Si Si O Si O Si O Si Si Si O O Si O Si O O O Si Si O O Si O O Si O O Si O O O O O O O O O O Si O Si Si O O Si O O O O O O O O Si O O O O Hf Hf O O O O O O O O Hf Hf O O Hf O O O Hf O O O O Hf Hf O O O O Hf O Hf O O O Hf O Hf Hf O O O O O Hf Hf Hf O O O Hf Hf O O Hf O Hf O O O Hf O Hf O O O O Hf O Hf O Sr O O O O Be O Be Be O Sr Be Be O Be O", "tags": "0110111100111100010000100000110111010111101111010000110011100111100010102121122122212112121111111122221112222122121112211221221112222211211222111111111111111111", "positions_angstrom": [[9.99, 1.163, 5.311], [6.825, 1.65, 10.582], [2.583, 7.466, 14.484], [6.334, 0.602, 7.101], [10.123, 8.375, 9.277], [7.728, 5.316, 12.453], [8.643, 4.019, 12.82], [0.407, 9.423, 11.394], [8.33, 4.993, 7.804], [7.31, 4.896, 9.068], [0.102, 1.596, 9.138], [4.29, 8.585, 9.777], [8.189, 9.695, 10.723], [0.446, 2.816, 10.11], [10.016, 8.405, 7.692], [2.273, 7.023, 6.921], [2.165, 5.665, 6.023], [7.56, 6.678, 11.515], [5.89, 4.426, 8.387], [10.462, 2.546, 6.1], [2.137, 4.033, 8.092], [7.879, 7.685, 5.878], [3.862, 4.595, 11.968], [8.198, 4.75, 6.187], [9.816, 9.944, 7.191], [5.176, 10.099, 6.549], [4.969, 8.501, 6.771], [7.59, 0.715, 6.083], [6.171, 2.378, 11.886], [7.064, 6.188, 10.035], [8.616, 7.689, 7.315], [5.276, 3.735, 11.658], [10.084, 4.141, 10.365], [9.548, 8.764, 10.728], [2.608, 6.528, 8.446], [8.462, 4.066, 9.996], [9.007, 10.452, 5.866], [2.899, 3.751, 12.938], [3.125, 4.89, 10.531], [7.706, 0.496, 9.841], [2.743, 0.134, 11.778], [3.49, 7.952, 6.327], [3.847, 6.483, 14.422], [9.019, 7.401, 11.432], [9.122, 1.135, 9.498], [5.171, 1.225, 12.47], [8.546, 9.016, 5.114], [9.996, 4.114, 11.985], [6.987, 0.029, 8.466], [0.841, 7.789, 6.97], [8.214, 6.169, 5.344], [1.482, 3.083, 5.74], [4.616, 7.452, 10.809], [4.414, 10.385, 11.899], [6.249, 7.796, 6.033], [5.566, 3.624, 6.988], [2.136, 5.184, 9.269], [6.583, 7.421, 12.548], [1.232, 0.495, 9.45], [2.477, 4.132, 6.508], [10.492, 2.224, 7.683], [7.538, 2.774, 12.814], [4.906, 10.017, 10.389], [2.664, 8.918, 9.768], [4.198, 6.006, 12.845], [5.664, 2.043, 7.301], [4.088, 3.887, 6.36], [4.992, 8.235, 8.36], [1.763, 9.977, 10.599], [6.736, 4.058, 5.94], [0.562, 5.321, 9.799], [9.41, 3.754, 5.757], [3.484, 0.302, 20.872], [7.748, 3.228, 15.575], [2.071, 5.558, 21.357], [1.072, 2.169, 15.26], [4.496, 8.931, 18.283], [8.692, 2.06, 22.836], [8.694, 9.056, 22.838], [2.184, 5.494, 19.206], [0.956, 0.309, 21.072], [6.207, 3.81, 21.072], [0.634, 9.06, 22.884], [5.686, 5.502, 16.544], [9.988, 0.308, 22.464], [3.684, 5.148, 15.336], [2.123, 3.847, 17.011], [2.072, 9.058, 21.357], [5.004, 1.017, 17.541], [8.693, 5.56, 22.839], [7.332, 4.31, 17.138], [0.86, 5.478, 17.549], [7.514, 10.371, 16.956], [7.778, 2.022, 19.175], [6.552, 4.769, 14.772], [10.393, 0.533, 18.144], [8.11, 7.256, 18.661], [2.629, 3.386, 14.897], [8.735, 7.303, 20.879], [3.442, 9.056, 22.83], [8.736, 0.304, 20.881], [0.634, 2.06, 22.885], [0.828, 9.219, 17.542], [6.372, 1.847, 15.7], [3.426, 7.406, 18.762], [6.208, 0.311, 21.071], [3.483, 3.806, 20.874], [0.955, 3.808, 21.069], [4.736, 7.308, 22.459], [6.896, 7.047, 17.131], [7.324, 9.06, 21.364], [2.07, 2.06, 21.356], [7.348, 9.058, 19.339], [5.882, 2.059, 22.885], [7.44, 5.454, 19.366], [9.176, 4.188, 14.343], [8.43, 6.695, 14.595], [4.735, 0.308, 22.457], [9.988, 3.808, 22.463], [8.478, 0.103, 18.658], [2.588, 2.105, 19.08], [0.957, 7.308, 21.071], [6.209, 7.31, 21.074], [3.485, 3.918, 18.624], [4.736, 3.808, 22.458], [5.882, 5.558, 22.886], [0.14, 3.675, 18.488], [8.619, 3.855, 18.681], [9.556, 5.9, 18.092], [7.322, 2.06, 21.364], [3.441, 2.057, 22.827], [3.442, 5.56, 22.828], [0.635, 5.558, 22.883], [9.988, 7.308, 22.463], [3.812, 1.949, 15.218], [0.718, 2.141, 17.232], [3.485, 7.304, 20.872], [4.532, 5.824, 18.253], [2.212, 0.265, 17.106], [8.733, 3.807, 20.881], [7.323, 5.559, 21.366], [5.882, 9.061, 22.885], [3.561, 0.192, 18.62], [9.528, 8.663, 18.144], [2.495, 10.246, 14.607], [4.606, 9.162, 12.932], [0.469, 5.983, 15.553], [1.885, 7.31, 17.366], [0.714, 8.853, 15.609], [7.251, 5.925, 13.969], [4.806, 3.571, 17.188], [6.364, 0.811, 16.848], [4.881, 2.196, 16.354], [2.108, 9.108, 19.247], [7.115, 8.59, 15.259], [1.301, 7.407, 15.376], [9.583, 5.782, 14.878], [5.179, 7.097, 15.126], [5.061, 7.73, 12.231], [9.219, 2.594, 16.784]]}, "structure_after_r2SCAN": {"cell_angstrom": [10.5, 10.5, 28.0], "elements": "O O O Si O O Si O O Si Si Si O O Si Si O Si O Si O Si Si Si O O Si O Si O O O Si Si O O Si O O Si O O Si O O O O O O O O O O Si O Si Si O O Si O O O O O O O O Si O O O O Hf Hf O O O O O O O O Hf Hf O O Hf O O O Hf O O O O Hf Hf O O O O Hf O Hf O O O Hf O Hf Hf O O O O O Hf Hf Hf O O O Hf Hf O O Hf O Hf O O O Hf O Hf O O O O Hf O Hf O Sr O O O O Be O Be Be O Sr Be Be O Be O", "tags": "0110111100111100010000100000110111010111101111010000110011100111100010102121122122212112121111111122221112222122121112211221221112222211211222111111111111111111", "positions_angstrom": [[9.99, 1.163, 5.311], [6.694, 1.584, 10.543], [2.148, 7.163, 14.34], [6.334, 0.602, 7.101], [10.064, 8.329, 9.283], [7.507, 5.195, 12.394], [8.448, 3.908, 12.774], [0.361, 9.326, 11.4], [8.33, 4.993, 7.804], [7.31, 4.896, 9.068], [0.041, 1.621, 9.157], [4.204, 8.511, 9.758], [8.179, 9.699, 10.725], [0.397, 2.83, 10.14], [10.016, 8.405, 7.692], [2.273, 7.023, 6.921], [2.165, 5.665, 6.023], [7.429, 6.626, 11.536], [5.89, 4.426, 8.387], [10.462, 2.546, 6.1], [2.137, 4.033, 8.092], [7.879, 7.685, 5.878], [3.645, 4.389, 11.944], [8.198, 4.75, 6.187], [9.816, 9.944, 7.191], [5.176, 10.099, 6.549], [4.969, 8.501, 6.771], [7.59, 0.715, 6.083], [5.998, 2.236, 11.857], [7.029, 6.189, 10.009], [8.616, 7.689, 7.315], [5.068, 3.552, 11.639], [10.029, 4.152, 10.398], [9.481, 8.695, 10.744], [2.608, 6.528, 8.446], [8.419, 4.048, 9.99], [9.007, 10.452, 5.866], [2.63, 3.51, 12.821], [3.017, 4.778, 10.493], [7.668, 0.488, 9.85], [2.648, 0.057, 11.758], [3.49, 7.952, 6.327], [3.428, 6.203, 14.343], [8.893, 7.366, 11.478], [9.044, 1.211, 9.505], [5.102, 1.046, 12.497], [8.546, 9.016, 5.114], [9.849, 4.108, 12.016], [6.987, 0.029, 8.466], [0.841, 7.789, 6.97], [8.214, 6.169, 5.344], [1.482, 3.083, 5.74], [4.391, 7.321, 10.759], [4.293, 10.237, 11.947], [6.249, 7.796, 6.033], [5.566, 3.624, 6.988], [2.078, 5.182, 9.256], [6.368, 7.354, 12.476], [1.122, 0.479, 9.477], [2.477, 4.132, 6.508], [10.492, 2.224, 7.683], [7.368, 2.636, 12.766], [4.85, 9.879, 10.455], [2.594, 8.929, 9.675], [3.931, 5.8, 12.794], [5.664, 2.043, 7.301], [4.088, 3.887, 6.36], [4.992, 8.235, 8.36], [1.683, 9.924, 10.572], [6.736, 4.058, 5.94], [0.498, 5.325, 9.785], [9.41, 3.754, 5.757], [2.926, -0.125, 20.718], [7.297, 2.876, 15.383], [1.514, 5.132, 21.203], [0.651, 1.806, 15.054], [3.976, 8.542, 18.168], [8.134, 1.633, 22.683], [8.136, 8.629, 22.684], [1.645, 5.09, 19.054], [0.398, -0.118, 20.918], [5.65, 3.383, 20.918], [0.076, 8.633, 22.73], [5.204, 5.135, 16.444], [9.43, -0.119, 22.31], [3.236, 4.84, 15.212], [1.624, 3.481, 16.832], [1.514, 8.632, 21.204], [4.5, 0.634, 17.386], [8.135, 5.133, 22.686], [6.826, 3.884, 16.972], [0.358, 5.096, 17.404], [7.023, 10.032, 16.84], [7.253, 1.608, 19.004], [6.12, 4.474, 14.62], [9.885, 0.15, 17.955], [7.621, 6.843, 18.536], [2.211, 3.052, 14.755], [8.178, 6.876, 20.726], [2.884, 8.63, 22.676], [8.178, -0.123, 20.727], [0.076, 1.633, 22.731], [0.321, 8.842, 17.397], [5.907, 1.515, 15.579], [2.913, 7.015, 18.62], [5.65, -0.116, 20.918], [2.925, 3.379, 20.72], [0.397, 3.382, 20.915], [4.178, 6.882, 22.305], [6.401, 6.655, 17.026], [6.766, 8.633, 21.211], [1.512, 1.633, 21.203], [6.83, 8.64, 19.187], [5.324, 1.632, 22.732], [6.92, 5.027, 19.208], [8.828, 4.013, 14.332], [8.002, 6.456, 14.608], [4.177, -0.119, 22.304], [9.43, 3.381, 22.309], [7.989, -0.319, 18.535], [2.047, 1.701, 18.912], [0.399, 6.881, 20.917], [5.651, 6.883, 20.92], [2.958, 3.518, 18.473], [4.178, 3.382, 22.304], [5.324, 5.132, 22.732], [-0.378, 3.262, 18.305], [8.097, 3.442, 18.526], [9.034, 5.481, 17.901], [6.764, 1.633, 21.21], [2.883, 1.63, 22.674], [2.885, 5.133, 22.675], [0.078, 5.131, 22.73], [9.43, 6.881, 22.309], [3.364, 1.594, 15.048], [0.224, 1.752, 17.037], [2.927, 6.878, 20.719], [4.006, 5.42, 18.125], [1.724, -0.129, 16.943], [8.175, 3.38, 20.727], [6.765, 5.133, 21.212], [5.324, 8.634, 22.731], [3.052, -0.197, 18.468], [9.036, 8.266, 18.026], [1.999, 9.933, 14.472], [4.378, 8.98, 12.947], [0.071, 5.683, 15.434], [1.398, 6.938, 17.218], [0.236, 8.502, 15.463], [6.913, 5.615, 13.964], [4.285, 3.183, 17.044], [5.896, 0.494, 16.745], [4.404, 1.821, 16.212], [1.579, 8.714, 19.097], [6.603, 8.311, 15.168], [0.885, 7.079, 15.272], [9.161, 5.548, 14.863], [4.717, 6.808, 15.102], [4.834, 7.575, 12.19], [8.757, 2.19, 16.539]]}, "run_times": ["melt and quench of 2 cells with the learned potential PET-MAD, 64 runs (160 atoms): 2,404 to 5,234 s each on 4 vCPUs (AMD EPYC, Intel Xeon).", "r²SCAN relaxation, 128 runs (160 atoms): 104 to 851 s each on 16 vCPUs (AMD EPYC, Intel Xeon).", "HSE06 single point, 4 runs (160 atoms): 372 to 573 s each on 16 vCPUs (AMD EPYC, Intel Xeon)."]}